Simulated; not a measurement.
{"property": "how strain changes a point defect's energies", "host": "B2 NiAl", "formula": "NiAl", "defect": "W on a site of Ni", "symbol": "W_Ni", "method": "Plane-wave PAW DFT, in a supercell of 128 sites with 6×6×6 k-points, Methfessel–Paxton smearing of 0.2 eV and the defect's own symmetry, at 0 K and without vibrations, dispersion or spin–orbit coupling. It started on that site and was rattled and relaxed, and no other site was searched. PBEsol relaxed the atoms to 0.005 eV/Å without strain, and to 0.01 at each strain of the series. r²SCAN and RPBE each moved the atoms again, without strain. Each method has its own lattice and elastic constants, and its cutoff's middle is 390 eV in PBEsol, 570 eV in r²SCAN and 390 eV in RPBE. Each relaxed cell was searched for lower electronic states of that symmetry. A strained one starts from the unstrained structure and magnetic order, so another form may come lower under strain. Dipoles come from the stress less the perfect supercell's, averaged over the defect's own symmetry.", "known_error": "On about 4×4×4 k-points the main method (PBEsol, or RPBE in Fe, Co and Ni) missed 63 measured volumes of solutes and vacancies in elemental metals by just over 25% of their mean size on average, with every clear sign right, which narrowly fails a mark that was set beforehand. It was worst in iron and for both vacancies that were checked, whose contractions came out about twice the measured ones. No compound was checked. The series' departures from straight lines depend on the k-mesh, and are unsure.", "definitions": "Strain and stress are positive in tension. The conventional cell's a lies along x and its b in the plane of x and y, and tensors are listed as xx, yy, zz, yz, xz and xy. The elastic dipole is minus the formation energy's slope in the strain, with the atoms' chemical potentials fixed. The relaxation volume is that energy's slope in the pressure, where 1 Å³ is 6.24 meV/GPa. It's the crystal's change of volume at a fixed number of sites. An atom's listed neighbours are only its nearest, and may leave out bonds that are over about a tenth longer. Under biaxial strain the crystal is a film on the named plane with a free face, and under uniaxial stress a bar along the named direction with free sides, both by linear elasticity.", "notes": [], "host_crystal": {"space_group": "Pm-3m", "a_b_c_Å": {"PBEsol": [2.862, 2.862, 2.862], "r²SCAN": [2.864, 2.864, 2.864], "RPBE": [2.916, 2.916, 2.916]}, "volume_per_atom_Å3": {"PBEsol": 11.72, "r²SCAN": 11.74, "RPBE": 12.4}, "bulk_modulus_GPa": {"PBEsol": 173, "r²SCAN": 176, "RPBE": 149}, "elastic_constants_in_PBEsol_GPa": {"C11": 225, "C12": 147, "C44": 128}}, "structure_in_PBEsol": {"point_group_within_0.04_Å": "m-3m", "in_words": "One W has 8 Al at 2.56 Å, and lies on a site of Ni, which in the perfect crystal has 8 neighbours at a mean 2.48 Å.", "nearest_atoms_Å": ["W 0.00 0.00 0.00", "Al 1.48 1.48 1.48", "Al -1.48 1.48 1.48", "Al -1.48 -1.48 1.48", "Al 1.48 1.48 -1.48", "Al -1.48 1.48 -1.48", "Al 1.48 -1.48 1.48", "Al -1.48 -1.48 -1.48", "Al 1.48 -1.48 -1.48"]}, "Bader_charges_and_volumes_in_PBEsol": "W -2.72 e and 25.3 Å³; the perfect host's Al +1.74 e and 6.2 Å³; the perfect host's Ni -1.74 e and 17.2 Å³", "elastic_dipole_eV": {"PBEsol": [9.3, 9.3, 9.3, 0.0, 0.0, 0.0], "r²SCAN": [9.7, 9.7, 9.7, 0.0, 0.0, 0.0], "RPBE": [8.3, 8.3, 8.3, 0.0, 0.0, 0.0]}, "relaxation_volume_Å3": {"PBEsol": 8.7, "r²SCAN": 8.9, "RPBE": 8.9}, "slopes_of_the_formation_energy": {"meV_per_%_of_biaxial_strain": {"(0 0 1)": {"PBEsol": -65, "r²SCAN": -70, "RPBE": -57}}, "meV_per_%_of_strain_under_uniaxial_stress": {"[1 0 0]": {"PBEsol": -20, "r²SCAN": -21, "RPBE": -17}}}, "agreement_of_the_methods": "Each of the defect's volumes and slopes has 3 methods. Of the 3 that aren't close to zero, they agree on every sign, and their range is a median 19% of the largest size.", "series_in_PBEsol": {"hydrostatic_pressure": {"volume_change_%": [-1.5, 0.0, 1.5], "pressure_GPa": [2.68, 0.0, -2.5], "defect": {"change_in_formation_energy_meV": [144, 0, -136], "mean_distance_from_W_to_its_8_nearest_Al_Å": [2.545, 2.558, 2.57]}}, "biaxial_strain_on_(0 0 1)": {"strain_%": [-2.0, -1.0, 0.0, 1.0, 2.0], "stress_GPa": [-3.42, -1.75, 0.0, 1.86, 3.87], "volume_change_per_unit_strain": 0.69, "defect": {"change_in_formation_energy_meV": [91, 55, 0, -76, -170], "mean_distance_from_W_to_its_8_nearest_Al_Å": [2.55, 2.553, 2.558, 2.564, 2.571]}}, "uniaxial_stress_along_[1 0 0]": {"strain_%": [-1.0, 0.0, 1.0], "stress_GPa": [-1.16, 0.0, 1.02], "volume_change_per_unit_strain": 0.21, "defect": {"change_in_formation_energy_meV": [15, 0, -24], "mean_distance_from_W_to_its_8_nearest_Al_Å": [2.556, 2.558, 2.559]}}}, "run_times": ["PBEsol relaxation, in the DFT code (128 atoms): 32 s on 32 vCPUs (AMD EPYC).", "PBEsol relaxation and search for lower states of the perfect supercell, in the DFT code (128 atoms): 56 s on 32 vCPUs (AMD EPYC).", "PBEsol relaxation and search for lower states, in the DFT code (128 atoms): 168 s on 32 vCPUs (AMD EPYC).", "PBEsol relaxations and searches for lower states under strain of the perfect supercell, in the DFT code, 3 runs (128 atoms): 116 to 393 s each on 32 vCPUs (AMD EPYC).", "PBEsol relaxations and searches for lower states under strain, in the DFT code, 3 runs (128 atoms): 312 to 1,142 s each on 32 vCPUs (AMD EPYC, Intel Xeon).", "r²SCAN relaxation and search for lower states of the perfect supercell, in the DFT code (128 atoms): 123 s on 32 vCPUs (AMD EPYC).", "r²SCAN relaxation and search for lower states, in the DFT code (128 atoms): 324 s on 32 vCPUs (Intel Xeon).", "RPBE relaxation and search for lower states of the perfect supercell, in the DFT code (128 atoms): 76 s on 32 vCPUs (AMD EPYC).", "RPBE relaxation and search for lower states, in the DFT code (128 atoms): 200 s on 32 vCPUs (AMD EPYC)."]}